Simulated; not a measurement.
{"film": "amorphous Nb₂O₅", "guest": "In", "method": "Plane-wave PAW DFT in our DFT code, at Γ, in fixed periodic cells with one added atom of the guest. Many starts were proposed by a learned potential, and r²SCAN found every structure here, with a cutoff of 330 eV, coarse grids and a held total spin. Energies are single points at those structures, with a free spin and the program's search for lower electronic states, in r²SCAN, r²SCAN+rVV10 and PBEsol at 570 eV, and in HSE06 and DD-PBE0 at 510 eV. (The cutoffs are smooth, and the program's warnings quote their upper ends, 10% higher.) Another method may prefer another site, spin or path than r²SCAN's. DD-PBE0 is PBE0 with 1/ε∞ of exact exchange, here 0.21. A full shell with a wide gap was tested for a magnetic state only in r²SCAN. There is no spin–orbit coupling, and no thermal or zero-point term. A cell's highest filled and lowest empty Kohn–Sham levels are given where they lie at the guest, shifted for its images, which can put them outside the gap.", "cells": "The film is modelled by 6 periodic cells, with no surface, which were chosen from 8 for a low energy and a wide gap. First the learned potential PET-MAD-S 1.6 quenched them from the melt at a median rate of about 60 K/ps, with springs to keep hot anions from pairing. r²SCAN, in an earlier build of our DFT code, then aged each by keeping whichever of over 100 local disturbances lowered it, and r²SCAN+rVV10 relaxed it to zero stress. This record uses 2 of them.", "check_against_measurements": "We found no measured energy of solution or charge level to check these against. Ten ions' bonds in silica, two silicate glasses and As₂Se₃ were a mean of 3.7% from those in X-ray absorption, and mostly too long, which missed our mark of 3%. The measured ions have compensating charges nearby, which these lack, and six are in a glass of another composition.", "known_errors": "Cells scatter by a median 0.14 eV, and in 10 trials another seed's first search moved the stablest energy by a mean of 0.15 eV (each about 6% of a typical one), and at worst by 0.65 eV. In cells four times as large, 9 energies at charge +1 moved by a mean of 0.02 eV (about 1%), 16 at +2 by 0.10 eV (2%), and 10 at higher charges by 0.25 eV (5%), and at worst by 0.53 eV. About a tenth of charged sites have a potential that is centred away from the guest, and can be further off. VASP's r²SCAN, at the same structures, differed from 21 energies of solution by a mean of 0.04 eV (1.5%). A search twice as hard found a site over 0.1 eV lower for 16 of 81 charges, and ended that much higher for 3. Real films have rarer and deeper sites, and other defects, than a few small cells do, and their density may differ.", "film_alone": {"atoms_in_a_cell": {"Nb": 30, "O": 75}, "density_g_per_cm3": 4.68, "r²SCAN_permittivity_at_Γ_as_a_median_of_three_cells": {"static": 28.26, "optical": 4.8}, "gap_at_Γ_eV": {"r²SCAN": 3.12, "r²SCAN+rVV10": 3.12, "PBEsol": 2.72, "HSE06": 4.12, "DD-PBE0": 4.53}}, "definitions": "An energy of solution is that of moving one atom from its own crystal (tetragonal In, relaxed in each semilocal method on a dense mesh), or from the vacuum, to the lowest site found in a cell. Any electrons go to or from the middle of that method's gap. A real contact sets another Fermi level, and each eV higher adds the charge × 1 eV, so a negative energy needn't mean that the metal dissolves. A charge is the whole cell's, and needn't be the guest's oxidation state. Its images are corrected by Kumagai and Oba's scheme. Charges from 0 to +3 were tried. A learned potential relaxed over 100 starts in a cell, in its voids and its bonds, and at each charge r²SCAN relaxed the lowest few and some others. In cell 1 r²SCAN also started from low sites found there for Ir, La and Pt. In cell 2 r²SCAN also started from low sites found there for Mo, Fe and Au. The guest replaces no atom, so a slow reaction with the film could end lower. A charge has values only if r²SCAN leaves no loose electron, hole or spin in the film in at least half of the cells, though the film's own bonds may take up or give a pair of electrons. A level under 0 or over the gap lies in a band. Two of the film's atoms count as bonded up to 0.33 Å over their covalent radii's sum, unless both are Si, Ge, B or P and they share two or more N, O or C neighbours. A bond is listed as broken or made only if their distance also changes by over 0.5 Å, and a metal's contacts with metals, Si or Ge aren't listed.", "stablest_charge_at_mid-gap": {"r²SCAN": "+3", "r²SCAN+rVV10": "+3", "PBEsol": "+3", "HSE06": "+3", "DD-PBE0": "+3"}, "its_mean_energy_of_solution_eV": {"from_its_crystal": {"r²SCAN": -3.18, "r²SCAN+rVV10": -3.36, "PBEsol": -2.46}, "from_the_free_atom": {"r²SCAN": -5.58, "r²SCAN+rVV10": -6.01, "PBEsol": -5.18, "HSE06": -5.66, "DD-PBE0": -5.53}}, "references'_moments_μB": {"the_free_atom": 1.0}, "mean_charge_levels_over_the_valence_edge_eV": {"r²SCAN": {"+3/+1": 2.58}, "r²SCAN+rVV10": {"+3/+1": 2.56}, "PBEsol": {"+3/+1": 2.12}, "HSE06": {"+3/+1": 3.23}, "DD-PBE0": {"+3/+1": 3.39}}, "methods_agree_on": {"the_stablest_charge": true, "the_sign_from_its_crystal": true, "the_sign_from_the_free_atom": true}, "by_charge": {"+1": {"mean_from_its_crystal_eV": {"r²SCAN": -1.15, "r²SCAN+rVV10": -1.36, "PBEsol": -0.93}, "mean_from_the_free_atom_eV": {"r²SCAN": -3.54, "r²SCAN+rVV10": -4.01, "PBEsol": -3.66, "HSE06": -3.32, "DD-PBE0": -3.29}, "r²SCAN_lowest_sites": {"cell 1": {"from_its_crystal_eV": -1.2, "charge_correction_in_that_eV": 0.06, "film's_bonds_changed": "none", "neighbours_Å": "O 2.46, O 2.64", "guest's_Bader_charge_e": 0.94, "cell's_moment_μB": 0, "highest_filled_level": {"over_the_film's_valence_edge_eV": 0.97, "share_on_the_guest": 0.53}, "atoms_within_3.6_Å_of_the_guest_xyz": "O -1.19 0.94 1.93; O 0.19 -1.60 2.10; O -2.62 -0.49 0.29; O -1.68 1.53 -1.76; O 1.22 -2.60 -0.37; O 2.42 1.86 0.15; O 0.06 3.14 -0.45; O 3.09 -0.53 -0.88; O -1.43 -2.99 0.48; O 1.17 1.61 -2.77; Nb 0.20 -3.32 1.11; Nb -0.46 -0.50 3.46; Nb -3.00 0.49 1.84; Nb 1.74 2.81 -1.35"}, "cell 2": {"from_its_crystal_eV": -1.09, "charge_correction_in_that_eV": 0.05, "film's_bonds_changed": "none", "neighbours_Å": "O 2.38, O 2.49, O 2.58", "guest's_Bader_charge_e": 0.92, "cell's_moment_μB": 0, "highest_filled_level": {"over_the_film's_valence_edge_eV": 1.41, "share_on_the_guest": 0.51}, "atoms_within_3.6_Å_of_the_guest_xyz": "O -1.35 1.40 1.37; O 0.07 -2.37 0.74; O -1.98 -0.31 -1.62; O -1.75 -1.14 1.92; O 1.20 2.47 0.99; O 0.35 1.37 -2.69; O -0.93 2.96 -0.96; O 2.71 -1.93 0.05; O 1.69 -1.06 2.75; Nb -0.76 3.21 1.04; Nb 1.66 -2.56 1.63; Nb -0.79 -0.32 -3.36"}}}, "+3": {"mean_from_its_crystal_eV": {"r²SCAN": -3.18, "r²SCAN+rVV10": -3.36, "PBEsol": -2.46}, "mean_from_the_free_atom_eV": {"r²SCAN": -5.58, "r²SCAN+rVV10": -6.01, "PBEsol": -5.18, "HSE06": -5.66, "DD-PBE0": -5.53}, "r²SCAN_lowest_sites": {"cell 1": {"from_its_crystal_eV": -3.14, "charge_correction_in_that_eV": 0.4, "film's_bonds_changed": {"broken": {"Nb–O": 1}}, "neighbours_Å": "O 2.10, O 2.13, O 2.14, O 2.16, O 2.33", "guest's_Bader_charge_e": 2.01, "cell's_moment_μB": 0, "atoms_within_3.6_Å_of_the_guest_xyz": "O 0.99 -0.70 -1.72; O -1.58 -1.29 0.61; O -0.81 0.82 1.80; O 0.30 1.87 -1.04; O 1.42 -0.98 1.57; O 2.28 1.89 1.08; O 0.34 -3.18 0.32; O -1.04 -2.45 -1.84; Nb -2.49 -0.35 2.10; Nb 3.14 0.04 1.10; O 2.99 -1.51 -0.09; O -3.19 1.10 0.56; O 3.30 0.82 -0.74"}, "cell 2": {"from_its_crystal_eV": -3.22, "charge_correction_in_that_eV": 0.19, "film's_bonds_changed": {"broken": {"Nb–O": 2}, "made": {"Nb–O": 1}}, "neighbours_Å": "O 2.05, O 2.09, O 2.11, O 2.25, O 2.36, O 2.54", "guest's_Bader_charge_e": 2.04, "cell's_moment_μB": 0, "atoms_within_3.6_Å_of_the_guest_xyz": "O -1.11 0.91 1.47; O 0.65 -1.92 0.51; O 0.76 0.28 -1.94; O -1.61 -0.81 -1.35; O 1.40 1.64 0.96; O -0.78 2.30 -0.73; O -1.60 -1.63 1.95; Nb -0.63 2.84 1.29; Nb -0.46 -0.96 -3.18"}}}}, "charges_with_no_value": {"0": "In r²SCAN an electron lies in the film, away from the guest, in most or all of the cells.", "+2": "In r²SCAN an electron lies in the film, away from the guest, in most or all of the cells."}, "run_times": ["the guest's starting places, by geometry alone, 2 runs: 6 s each on 4 vCPUs (AMD EPYC 9755).", "relaxations with a learned potential, and not DFT, 16 runs (106 atoms): 3 to 12 s each on one shared H100.", "relaxations at each charge, in r²SCAN at the searches' cutoff, in our DFT code, 2 runs (106 atoms): 49 to 60 s each on one H100.", "relaxations at each charge, in r²SCAN at the searches' cutoff, in our DFT code, 4 runs (106 atoms): 190 to 304 s each on 4 vCPUs (AMD EPYC 9755).", "single points in r²SCAN, then r²SCAN+rVV10, then PBEsol, with the search for lower states, in our DFT code, 6 runs (105 to 106 atoms): 90 to 195 s each on 8 vCPUs (AMD EPYC, AMD EPYC 9755, Intel Xeon).", "single points in HSE06, then DD-PBE0, with the search for lower states, in our DFT code, 2 runs (105 atoms): 14 to 19 s each on one H200.", "relaxations of the film with the guest taken out, in r²SCAN at the searches' cutoff, in our DFT code, 2 runs (105 atoms): 192 to 280 s each on 4 vCPUs (AMD EPYC 9755).", "single points in HSE06, then DD-PBE0, with the search for lower states, in our DFT code, 4 runs (106 atoms): 16 to 24 s each on one H100.", "the free atom in r²SCAN, in our DFT code (1 atoms): 252 s on 8 vCPUs (AMD EPYC).", "the free atom in r²SCAN+rVV10, in our DFT code (1 atoms): 210 s on 8 vCPUs (AMD EPYC).", "the free atom in PBEsol, in our DFT code (1 atoms): 164 s on 8 vCPUs (AMD EPYC).", "the free atom in HSE06, in our DFT code (1 atoms): 143 s on 8 vCPUs (AMD EPYC).", "the free atom in DD-PBE0, in our DFT code (1 atoms): 275 s on 8 vCPUs (AMD EPYC 9755).", "the guest's own crystal, relaxed in r²SCAN, in our DFT code (1 atoms): 46 s on 8 vCPUs (AMD EPYC).", "the guest's own crystal, relaxed in r²SCAN+rVV10, in our DFT code (1 atoms): 32 s on 8 vCPUs (AMD EPYC).", "the guest's own crystal, relaxed in PBEsol, in our DFT code (1 atoms): 26 s on 8 vCPUs (AMD EPYC)."]}